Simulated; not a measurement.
{"material": "A free film of rock salt (Fm-3m) AlN with (100) faces, 5 layers of cations thick, at its crystal's own lattice, bare", "series": ["A free film of rock salt (Fm-3m) AlN with (100) faces, at its crystal's own lattice, bare. What changes is the thickness.", "A free film of a compound in the phase rock salt (Fm-3m) with (100) faces, 5 layers of cations thick, at its crystal's own lattice, bare. What changes is the compound."], "method": "Plane-wave PAW DFT in VASP 6.6.1, with static nuclei and a 600 eV cutoff, on a neutral periodic film of Al5N5 with 14 Å of vacuum and a dipole correction. It was cut from the crystal's r²SCAN+rVV10 structure (indexed on a cell of 4.030, 4.030 and 4.030 Å at 90.0°, 90.0° and 90.0°), with a face of 2.850 × 2.850 Å at 90.0°. Energies are on a 3×5 k-mesh that is shifted off Γ. Levels are on a 6×6 one with Γ, which can miss a band's edge, and so are HSE06's energies, as differences from r²SCAN+rVV10's. One-shot HSE06 is HSE06's energy and levels on r²SCAN+rVV10's orbitals, without self-consistency. There is no vibrational energy, substrate or electrode. The learned potential PET-MAD, with an electrostatic term of ours, relaxed 109 arrangements of a face on 1 cut between the layers of cations, with the inside held, and then 10 whole films. With its steps, r²SCAN+rVV10 relaxed 1 structure. No larger cell was searched, and no other phase unless the film fell into it. Every atom was free, with no symmetry. The other functionals' values are single points on that structure and on its crystal's. By our own marks, a film keeps its phase if at most a twentieth of its middle layers' bonds break, as few are new, and as vectors they lie within 0.35 Å of the crystal's on average. A bond that moves by over 1.2 Å counts as broken.", "known_errors": ["r²SCAN+rVV10's bare surface energies, as means over Wulff shapes, against 17 measured on oxides, nearly all by calorimetry on powders: 28% off on average (our mark is 25%), and 7 are too large in size; the changes between them are 79% off (mark 50%), and 37 of 49 go the right way. This missed our marks. The measurements disagree too: monoclinic ZrO2 has 3.45 J/m² by its heat of solution (Radha et al., 2009), and 1.93 by that of adsorbing water (Drazin and Castro, 2015).", "r²SCAN+rVV10's shifts of the outer atoms, against 18 from diffraction on TiO2, Al2O3, MgO and ZnO: 64% off on average (our mark is 40%), and 12 are too large in size; 16 of 18 have the right sign. This missed our marks.", "The crystals' ionisation energies in HSE06, one-shot or self-consistent, against 9 from photoemission on oxides and GaN: 7% off on average (our mark is 10%), and 3 are too large in size; the changes between them are 71% off (mark 50%), and 24 of 27 go the right way. This missed our marks.", "A search with twice the effort, from another seed, found a lower form, by over 0.02 J/m², in 0 of 40 bare films that keep their phase. The largest gain was 0.00 J/m², or 0% of their mean surface energy.", "The records give the forms so found, but a film with no such start may have missed as much.", "In PBEsol, Quantum ESPRESSO's energies for each area differ from VASP's by 1.1% on average, in 82 of our bare films.", "On average over the 39 of our bare AlN films that had both, one-shot HSE06 differs from self-consistent HSE06 by 0.2% in the energy for each area, +0.12 eV (+1.9%) in the ionisation energy and +0.01 eV (+0.3%) in the gap."], "thickness_at_the_crystal's_density_nm": 1.01, "r²SCAN+rVV10_phase": "Of the 18 bonds that its middle has as cut, it has broken 0, and it has made 0 new. As vectors they lie 0.01 Å from the crystal's. The coordination there is 6.0. So it keeps its phase.", "energies": {"about": "The film's energy over that of its crystal, for the area of its two faces, so it's their mean.", "surface_energy_J_per_m2": {"r²SCAN+rVV10": 1.81, "r²SCAN": 1.541, "PBEsol": 1.513, "LDA": 1.71, "one-shot HSE06": 1.489, "HSE06": 1.489, "spread_as_percent_of_the_main_value": 18}, "the_compound's_usual_phase": "wurtzite (P6₃mc)", "the_film's_energy_over_that_phase's_crystal_meV_per_cation": {"r²SCAN+rVV10": 656.1, "r²SCAN": 643.4, "PBEsol": 513.8, "LDA": 534.8, "one-shot HSE06": 616.2, "HSE06": 615.1}, "its_own_crystal's_part_of_that_meV_per_cation": {"r²SCAN+rVV10": 289.1, "r²SCAN": 331.0, "PBEsol": 207.2, "LDA": 188.1, "one-shot HSE06": 314.4, "HSE06": 313.3}}, "r²SCAN+rVV10_stress": {"about": "The film's stress beyond its crystal's, as the mean of its two faces. It's positive where a face would shrink, and x is along the cell's first axis.", "surface_stress_N_per_m": {"xx": 6.18, "yy": 6.18, "xy": 0.0}}, "levels_eV": {"the_top's_vacuum_over_the_bottom's": {"r²SCAN+rVV10": 0.0, "r²SCAN": 0.0, "PBEsol": 0.0, "LDA": 0.0, "HSE06": 0.0}, "about_the_edges": "Against the vacuum beside each face. The film's own edges are its last filled and first empty levels, wherever in the film they lie. The crystal's edges are those of the bulk, placed by the mean potential at the middle layers' cations, so they leave out surface states and confinement.", "the_film's_own_edges": {"r²SCAN+rVV10": {"top": {"ionisation_energy": 4.96, "electron_affinity": 1.16}, "bottom": {"ionisation_energy": 4.96, "electron_affinity": 1.16}, "gap": 3.8}, "one-shot HSE06": {"top": {"ionisation_energy": 5.53, "electron_affinity": 1.09}, "bottom": {"ionisation_energy": 5.53, "electron_affinity": 1.09}, "gap": 4.43}, "HSE06": {"top": {"ionisation_energy": 5.39, "electron_affinity": 1.03}, "bottom": {"ionisation_energy": 5.39, "electron_affinity": 1.03}, "gap": 4.36}}, "the_crystal's_edges": {"r²SCAN+rVV10": {"top": {"ionisation_energy": 4.83, "electron_affinity": -0.73}, "bottom": {"ionisation_energy": 4.83, "electron_affinity": -0.73}, "gap": 5.56}, "one-shot HSE06": {"top": {"ionisation_energy": 5.38, "electron_affinity": -0.6}, "bottom": {"ionisation_energy": 5.39, "electron_affinity": -0.6}, "gap": 5.98}, "HSE06": {"top": {"ionisation_energy": 5.24, "electron_affinity": -0.83}, "bottom": {"ionisation_energy": 5.24, "electron_affinity": -0.83}, "gap": 6.07}}}, "r²SCAN+rVV10_structure": {"about": "Coordinations are Hoppe's effective ones, with their weighted bond lengths. An anion's charge is Bader's, with its hydrogens'. A face's anions are those down to 1.2 Å under its outer layer of cations.", "space_group_within_0.05_A": "P4/mmm", "its_cut_leaves_two_like_faces": true, "the_crystal": {"coordination": 6.0, "bond_A": 2.015, "bader_charge_e": 2.47, "anions": ["1 N on 6 cations at 2.01 Å, -2.47 e"]}, "layers_of_cations_from_the_top": {"coordination": [5.0, 6.0, 6.0, 6.0, 5.0], "bond_A": [2.011, 2.022, 2.014, 2.022, 2.011], "bader_charge_e": [2.44, 2.47, 2.47, 2.47, 2.44]}, "spacings_between_them_A": [1.98, 2.023, 2.023, 1.98], "their_changes_from_the_crystal's_percent": [-1.7, 0.4, 0.4, -1.7], "each_face's_anions_and_any_foreign_ones_inside": {"top": ["1 N on 5 cations at 2.02 Å, -2.43 e"], "bottom": ["1 N on 5 cations at 2.02 Å, -2.43 e"]}, "cell_A": [[2.85, 0.0, 0.0], [0.0, 2.85, 0.0], [0.0, 0.0, 22.1]], "fractional_positions": {"N": "0.0005 0.9931 0.6843; 0.5005 0.4932 0.5910; 0.0006 0.9932 0.5000; 0.5007 0.4933 0.4090; 0.0007 0.9934 0.3157", "Al": "0.5005 0.4931 0.6811; 0.0005 0.9932 0.5915; 0.5006 0.4933 0.5000; 0.0007 0.9933 0.4085; 0.5007 0.4933 0.3189"}}, "run_times": ["a crystal's r²SCAN+rVV10 relaxation in VASP, with steps from PET-MAD, 2 runs (2 to 4 atoms): 84 to 162 s each on 8 vCPUs (AMD EPYC).", "a search of the faces with the learned potential PET-MAD, 2 runs (10 atoms): 52 to 62 s each on 16 vCPUs (AMD EPYC, Intel Xeon).", "a film's r²SCAN+rVV10 relaxation in VASP, with steps from PET-MAD (10 atoms): 224 s on 8 vCPUs (AMD EPYC).", "a film's single points in VASP, in r²SCAN+rVV10, r²SCAN, PBEsol and the LDA, with Bader's charges by critic2 (10 atoms): 197 s on 8 vCPUs (Intel Xeon).", "a film's one-shot HSE06 single point in VASP, after one in r²SCAN+rVV10 (10 atoms): 128 s on 8 vCPUs (Intel Xeon).", "a film's HSE06 single point in VASP, after one in r²SCAN+rVV10 (10 atoms): 514 s on 16 vCPUs (AMD EPYC).", "a crystal's single points in VASP, in r²SCAN+rVV10, r²SCAN, PBEsol and the LDA, with Bader's charges by critic2, 3 runs (2 to 4 atoms): 86 to 229 s each on 8 vCPUs (AMD EPYC).", "a crystal's one-shot HSE06 single point in VASP, after one in r²SCAN+rVV10, 3 runs (2 to 4 atoms): 55 to 73 s each on 8 vCPUs (AMD EPYC).", "a crystal's HSE06 single point in VASP, after one in r²SCAN+rVV10, 3 runs (2 to 4 atoms): 232 to 367 s each on 16 vCPUs (AMD EPYC)."]}